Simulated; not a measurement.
{"formula": "C14H28Eu2N4O24", "space_group": "P-1", "property": "Mössbauer parameters", "of": {"nucleus": "151Eu"}, "method": {"name": "r²SCAN+rVV10", "program": "dft", "known_error": "In our tests its isomer shifts missed 26 measured ones by 1.3 mm/s on average, of a range of 14."}, "notes": ["The parameters are for atoms at rest. Velocities are for the γ ray of 21.54 keV. The coupling is eQVzz, for the ground level's tabulated quadrupole moment Q of +903 mb (Stone, IAEA, INDC(NDS)-0833, 2021).", "The isomer shift is against EuF₃, from the density at the nucleus by a straight line that is fitted to the measured shifts of 26 sites. It spreads the shifts of Eu(II) about half as widely again as they are measured. For Eu(III) it has held only in oxides and a fluoride. Beside Cl and Br, r²SCAN left that ion partly divalent, and its shift 4 mm/s too low. We haven't compared this nucleus's calculated couplings with measured ones.", "Spin–orbit coupling is left out, which can move the gradients at and beside Eu. In our tests it moved some heavy elements' by next to nothing, and Bi's in Bi₂Se₃ by over half.", "The gradients are those of the magnetic state, whose order, uneven filling of the orbitals or slight distortion can give a site a gradient or an asymmetry that the structure's symmetry forbids.", "The line was fitted to shifts from −13.6 to +0.8 mm/s, so one outside that range may be further off.", "The remaining notes are on the crystal's structure and ground state.", "r²SCAN puts Eu's filled 4f levels too high, which narrows the gap of a compound of divalent Eu or closes it, and its volume can be 5% too small. It also binds trivalent Eu too weakly, by about 0.6 eV for each Eu atom beyond its usual error, in our test against measurement.", "Beside the open 4f shell of trivalent Ce, Eu or Yb, the gap in r²SCAN+rVV10 usually opens at the 4f levels, and was 4 to 8 times too narrow in our tests on five oxides.", "r²SCAN+rVV10 can choose the wrong magnetic order, or give one to a crystal that really has none."], "caution": "The crystal's structure or ground state is in some doubt; see the notes after the results.", "values": {"sites": {"Eu": {"isomer_shift_mm_per_s": 1.5, "quadrupole_coupling_mm_per_s": null}}}, "structure": {"cell": {"a": 5.982, "b": 9.302, "c": 13.443, "alpha": 67.9, "beta": 80.92, "gamma": 76.39}, "sites": [["N", "2i", 0.0557, 0.1465, 0.4423], ["N", "2i", 0.4029, 0.4641, 0.105], ["H", "2i", 0.0234, 0.9954, 0.1262], ["H", "2i", 0.1006, 0.2283, 0.1474], ["H", "2i", 0.011, 0.1766, 0.812], ["H", "2i", 0.3057, 0.1271, 0.2167], ["H", "2i", 0.3112, 0.7153, 0.8533], ["H", "2i", 0.3385, 0.0715, 0.5324], ["H", "2i", 0.405, 0.8429, 0.3399], ["H", "2i", 0.3856, 0.6491, 0.325], ["H", "2i", 0.5155, 1.0614, 0.8403], ["H", "2i", 0.3766, 0.1746, 0.9587], ["H", "2i", 0.4624, 0.7423, 0.1383], ["H", "2i", 0.6752, 0.9687, 0.2121], ["H", "2i", 0.4323, 0.4696, 0.7204], ["H", "2i", 0.494, 0.7082, 0.4436], ["Eu", "2i", 0.1645, 0.4052, 0.296], ["C", "2i", 0.0655, 0.6711, 0.0521], ["C", "2i", 0.1048, 0.4431, 0.5293], ["C", "2i", 0.1323, 0.8919, 0.5746], ["C", "2i", 0.1876, 0.0398, 0.5174], ["C", "2i", 0.2964, 0.5815, 0.0237], ["C", "2i", 0.2873, 0.7631, 0.6526], ["C", "2i", 0.395, 0.6178, 0.9185], ["O", "2i", -0.001, 0.3673, 0.8487], ["O", "2i", 0.0302, 0.0743, 0.8047], ["O", "2i", 0.0478, 0.2254, 0.0219], ["O", "2i", 0.1117, 0.424, 0.6258], ["O", "2i", 0.1664, 0.2114, 0.2138], ["O", "2i", 0.2167, 0.6347, 0.701], ["O", "2i", 0.2548, 0.378, 0.4745], ["O", "2i", 0.3586, 0.7539, 0.4018], ["O", "2i", 0.4113, 0.595, 0.271], ["O", "2i", 0.5067, 0.976, 0.2165], ["O", "2i", 0.4782, 0.7871, 0.663], ["O", "2i", 0.4669, 0.8382, 0.0748]], "relaxed_in": "r²SCAN+rVV10", "starting_structure": "a measured one from the Crystallography Open Database"}, "ground_state": {"method": "r²SCAN+rVV10", "program": "dft", "energy_above_hull_meV_per_atom": 112, "magnetic_order": "antiferromagnetic", "kind_of_order_is_decided_in_this_method": false}, "notes_on_the_results": {"notes": ["At Eu the calculation gives a quadrupole coupling eQVzz of −5.09 mm/s, from Vzz = −4.05 at 90° to its shortest bond (to O) and η = 0.92, with Vzz in 10²¹ V/m².", "No quadrupole coupling is given as a value, since the f shell isn't half full, and this calculation can't be relied on for which of its orbitals are filled.", "No hyperfine field is given, since in our tests at Eu and Gd its contact part was 3 to 8 times the whole measured field.", "The remaining notes are on the crystal's structure and ground state.", "The crystal's relaxation moved far from the starting structure.", "Its volume ends 8% smaller and its cell's b ends 7% shorter than in the measured structure from which it began.", "Its Eu has a moment of about 6 μB, which marks it as trivalent, or nearly so. The real trivalent ion has no moment in its ground state, since its orbital moment, which is left out here, cancels its spin. r²SCAN+rVV10 also puts its one empty majority-spin 4f level at or just above the Fermi level, which closes any real gap or makes it far too narrow.", "The magnetic order is undecided, since the lowest states are too close to rank with confidence.", "The gap depends on the order: in r²SCAN+rVV10 and on the same k-points, another state, with a net moment of 6.0 μB per formula unit, has a gap that is 0.06 eV narrower."]}, "run_times": {"this_property": ["r²SCAN+rVV10 single point with electric field gradients (72 atoms, 72 k-points, spin-polarised): 7.3 min on 16 vCPUs (AMD EPYC)."]}}